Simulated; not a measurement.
{"material": "P2₁3 PtAl(100) on Fm-3m TiN(100)", "family": "joints between two conductors", "design": {"substrate": "TiN", "film": "PtAl", "fit": 1}, "method": "One abrupt interface between two stoichiometric slabs in vacuum, at 0 K, with the film strained to the substrate. Indices are on the axes of each space group's standard setting. Each crystal was relaxed beforehand in r²SCAN+rVV10 in VASP. The learned potential PET-MAD ranked its faces and endings, and with D3 chose the arrangement, and but for magnetic metals and some other magnets set the film's thinning and inner displacements and each slab's far face, which DFT holds as they are. r²SCAN+rVV10 in our DFT code (PAW, 480 eV, dipole correction) relaxed up to 6 Å on each side of the interface, and the same atoms of each slab alone, for up to three pairs of endings. The values are those of the pair with the highest work of separation less the cost of its two cuts, which is the potential's less what the bare slabs gain in DFT.", "check_against_measurements": {"summary": "The works were compared with published values for 30 pairs. The 6 pairs of solid elements, whose values rest on estimated surface energies, were 0.27 J/m² off (root mean square), but the 24 of a metal on a carbide, nitride or boride, mostly measured as liquid drops and then raised by 28% (the median by which the solid metals' calculated surface energies exceed their liquids' measured surface tensions), were 1.3 J/m² too high on average, and their differences hardly beat predicting none (1.15 against 1.26 J/m²). The work functions of 41 faces, nearly all of elements, were 0.31 eV off, and 0.11 eV too low on average. Works between other compounds, and the distance, are unchecked. About a fifth of the library was added after this comparison: most of its magnets, ordered alloys and semimetals, every crystal of over 24 atoms, and those with Pr, Nd or a noble gas.", "properties": {"work of separation": {"bar": "missed, with an error in a change of 1.18 J/m², against a bar of 0.45 and 1.44 for predicting no change", "least_change_taken_as_resolved": "1.45 J/m²"}, "contact potential": {"bar": "missed, with an error in a change of 0.41 eV, against a bar of 0.30 and 0.82 for predicting no change", "least_change_taken_as_resolved": "0.45 eV"}}}, "warnings": ["Nothing tests how far the two crystals would react in time, or whether this interface could be grown. Other faces, endings or oxygen contents can give very different values."], "substrate": {"formula": "TiN", "space_group": "Fm-3m", "lattice_lengths_A": [4.233, 4.233, 4.233], "face": "(100)", "cells_in_the_ending": 1, "outer_planes_before_relaxing": "TiN, TiN at 2.1 Å", "on_the_relaxed_bare_face": "each element's outermost atom lies at a depth of 0.0 Å for N and 0.2 Å for Ti", "bare_work_function_eV": 2.86}, "film": {"formula": "PtAl", "space_group": "P2_13", "lattice_lengths_A": [4.869, 4.869, 4.869], "face": "(100)", "cells_in_the_ending": 1, "outer_planes_before_relaxing": "PtAl, PtAl at 0.9 Å, PtAl at 2.4 Å", "on_the_relaxed_bare_face": "each element's outermost atom lies at a depth of 0.0 Å for Al and 0.0 Å for Pt", "note": "The lattice lengths are the unstrained crystal's, and the bare levels the strained film's.", "bare_work_function_eV": 4.58}, "fit": "2 cells of PtAl(100) on 5 of TiN(100), with [01-1] along [01-3], in 44.8 Å² and 100 atoms; the film is strained by −2.8% and −2.8% in the plane and +3.0% along its normal", "values": {"work_of_separation_J_per_m2": 1.59, "shortest_distance_across_A": 2.06, "contact_potential_eV": 1.72}, "standard_errors": {}, "definitions": {"work_of_separation_J_per_m2": "The energy to part the interface into two relaxed slabs, with the film still strained.", "shortest_distance_across_A": "The shortest distance between an atom of the substrate and one of the film.", "contact_potential_eV": "The film's work function less the substrate's, on the bare faces that join."}, "search": ["the learned potential PET-MAD, with D3's dispersion, relaxed 32 placings, and has a work of separation of 1.74 J/m² for this one", "TiN ends, before relaxing and in one cell of its face, in TiN, TiN at 2.1 Å", "PtAl ends, before relaxing and in one cell of its face, in PtAl, PtAl at 0.9 Å, PtAl at 2.4 Å", "PtAl is chiral, and the search may have laid it in either hand"], "other_endings": [], "bonding": "shortest distance across 2.06 Å (Al–N, the film's atom first); contacts within 1.17 times their covalent radii and 0.7 Å of both atoms' shortest: Al–N 2.2 per nm² at 2.06 Å, Pt–N 2.2 per nm² at 2.20 Å, Pt–Ti 4.5 per nm² at 2.55–3.31 Å, Al–Ti 2.2 per nm² at 2.77 Å", "structure": {"cell_A": [[2.993, 5.986, 0.0], [-5.986, 2.993, 0.0], [0.0, 0.0, 38.4]], "symbols": "Ti N Ti N Ti N Ti N Ti N Ti N Ti N Ti N Ti N Ti N Ti N Ti N Ti N Ti N Ti N Ti N Ti N Ti N Ti N Ti N Ti N Ti N Ti N Ti N Ti N Ti N Ti N Ti N Ti N Ti N Pt Al Al Pt Pt Al Al Pt Pt Al Al Pt Pt Al Al Pt Pt Al Al Pt Pt Al Al Pt Pt Al Al Pt Pt Al Al Pt Pt Al Al Pt Pt Al Al Pt", "substrate_atoms": 60, "positions_from_the_learned_potential_A": [[-1.5, 4.49, 7.43], [-2.99, 2.99, 7.25], [-3.0, 2.99, 9.43], [-1.5, 4.49, 9.41], [-1.5, 4.49, 11.51], [-2.99, 2.99, 11.54], [-2.99, 2.99, 13.65], [-1.49, 4.49, 13.62], [-1.48, 4.49, 15.74], [-2.98, 2.99, 15.78], [-2.98, 3.02, 17.9], [-1.49, 4.51, 17.81], [-1.5, 7.48, 7.43], [-2.99, 5.99, 7.25], [-3.0, 5.98, 9.43], [-1.5, 7.48, 9.41], [-1.5, 7.48, 11.51], [-2.99, 5.98, 11.54], [-2.99, 5.98, 13.65], [-1.5, 7.48, 13.62], [-1.49, 7.49, 15.73], [-3.0, 5.99, 15.73], [-3.02, 5.99, 17.73], [-1.5, 7.48, 17.8], [-4.49, 4.49, 7.43], [-5.98, 2.99, 7.25], [2.99, 5.98, 9.43], [-4.49, 4.49, 9.41], [-4.49, 4.49, 11.51], [-2.99, 8.98, 11.54], [0.0, 0.0, 13.66], [-4.49, 4.49, 13.61], [-4.49, 4.48, 15.72], [2.98, 5.98, 15.78], [-5.91, 2.97, 17.83], [-4.49, 4.49, 17.79], [1.5, 4.49, 7.43], [0.0, 2.99, 7.25], [-0.0, 2.99, 9.43], [1.5, 4.49, 9.41], [1.49, 4.49, 11.51], [-0.0, 2.99, 11.54], [-0.01, 2.99, 13.67], [1.5, 4.49, 13.63], [1.47, 4.5, 15.72], [-0.0, 2.98, 15.79], [0.04, 2.99, 17.84], [1.48, 4.48, 17.83], [-1.5, 1.49, 7.43], [0.0, 5.99, 7.25], [-0.0, 5.98, 9.43], [-1.5, 1.49, 9.41], [-1.5, 1.5, 11.51], [-0.0, 5.98, 11.54], [-0.0, 5.99, 13.67], [-1.5, 1.49, 13.65], [-1.5, 1.49, 15.81], [0.0, 5.99, 15.79], [-0.1, 5.97, 17.89], [-1.47, 1.48, 17.98], [0.82, 1.95, 31.11], [-2.28, 8.41, 31.15], [-1.37, 1.18, 30.32], [-3.0, 3.14, 30.23], [-0.51, 3.08, 28.63], [-4.85, 4.13, 28.71], [1.72, 3.85, 27.73], [1.87, 6.38, 27.73], [0.85, 1.97, 26.19], [-2.28, 8.41, 26.19], [-1.38, 1.22, 25.23], [-3.02, 3.17, 25.24], [-0.49, 3.11, 23.7], [-4.86, 4.15, 23.7], [1.71, 3.85, 22.68], [1.9, 6.36, 22.74], [0.76, 1.97, 21.15], [-2.29, 8.37, 21.15], [-1.44, 1.35, 20.0], [-3.07, 3.27, 20.47], [-0.67, 6.44, 31.11], [-0.78, 3.92, 31.15], [-2.87, 5.67, 30.32], [1.49, 4.63, 30.23], [-2.01, 7.57, 28.63], [-0.36, 5.63, 28.71], [-2.77, 2.35, 27.73], [-2.62, 4.89, 27.73], [-0.65, 6.46, 26.19], [-0.78, 3.92, 26.19], [-2.89, 5.72, 25.26], [1.47, 4.69, 25.24], [-1.99, 7.57, 23.68], [-0.34, 5.65, 23.69], [-2.73, 2.3, 22.78], [-2.62, 4.88, 22.85], [-0.52, 6.44, 21.11], [-0.75, 3.94, 21.14], [-2.81, 5.73, 20.53], [1.57, 4.6, 20.06]], "relaxed_positions_A": [[-1.5, 4.49, 7.43], [-2.99, 2.99, 7.25], [-3.0, 2.99, 9.43], [-1.5, 4.49, 9.41], [-1.5, 4.49, 11.51], [-2.99, 2.99, 11.54], [-2.99, 2.99, 13.64], [-1.5, 4.49, 13.62], [-1.5, 4.5, 15.74], [-2.99, 3.0, 15.79], [-3.0, 3.04, 17.92], [-1.48, 4.5, 17.81], [-1.5, 7.48, 7.43], [-2.99, 5.99, 7.25], [-3.0, 5.98, 9.43], [-1.5, 7.48, 9.41], [-1.5, 7.48, 11.51], [-2.99, 5.98, 11.54], [-3.0, 5.99, 13.65], [-1.5, 7.48, 13.61], [-1.49, 7.5, 15.72], [-3.0, 5.99, 15.75], [-3.02, 6.0, 17.76], [-1.51, 7.49, 17.8], [-4.49, 4.49, 7.43], [-5.98, 2.99, 7.25], [2.99, 5.98, 9.43], [-4.49, 4.49, 9.41], [-4.49, 4.49, 11.51], [-2.99, 8.98, 11.54], [0.0, 0.01, 13.66], [-4.49, 4.49, 13.61], [-4.48, 4.48, 15.71], [2.98, 5.99, 15.79], [-5.92, 2.98, 17.82], [-4.5, 4.51, 17.78], [1.5, 4.49, 7.43], [0.0, 2.99, 7.25], [-0.0, 2.99, 9.43], [1.5, 4.49, 9.41], [1.49, 4.49, 11.51], [-0.0, 2.99, 11.54], [-0.01, 2.99, 13.66], [1.49, 4.5, 13.63], [1.48, 4.5, 15.74], [-0.0, 2.99, 15.78], [0.02, 2.99, 17.82], [1.47, 4.5, 17.84], [-1.5, 1.49, 7.43], [0.0, 5.99, 7.25], [-0.0, 5.98, 9.43], [-1.5, 1.49, 9.41], [-1.5, 1.5, 11.51], [-0.0, 5.98, 11.54], [-0.0, 5.99, 13.66], [-1.5, 1.5, 13.64], [-1.5, 1.51, 15.77], [-0.01, 5.99, 15.8], [-0.09, 5.98, 17.87], [-1.48, 1.48, 17.98], [0.84, 1.91, 31.12], [-2.27, 8.38, 31.16], [-1.36, 1.14, 30.33], [-2.98, 3.1, 30.24], [-0.49, 3.05, 28.64], [-4.84, 4.1, 28.72], [1.74, 3.82, 27.74], [1.88, 6.35, 27.74], [0.86, 1.94, 26.2], [-2.26, 8.37, 26.2], [-1.37, 1.18, 25.24], [-3.01, 3.13, 25.26], [-0.49, 3.09, 23.71], [-4.85, 4.12, 23.68], [1.73, 3.83, 22.68], [1.9, 6.34, 22.74], [0.77, 1.94, 21.18], [-2.28, 8.35, 21.12], [-1.44, 1.36, 20.03], [-3.05, 3.26, 20.46], [-0.66, 6.4, 31.12], [-0.77, 3.89, 31.16], [-2.85, 5.63, 30.33], [1.5, 4.6, 30.24], [-1.99, 7.54, 28.64], [-0.35, 5.59, 28.72], [-2.75, 2.32, 27.74], [-2.61, 4.85, 27.74], [-0.63, 6.42, 26.2], [-0.76, 3.88, 26.2], [-2.88, 5.68, 25.27], [1.48, 4.65, 25.26], [-1.99, 7.55, 23.69], [-0.34, 5.63, 23.69], [-2.73, 2.28, 22.79], [-2.6, 4.86, 22.84], [-0.52, 6.43, 21.13], [-0.72, 3.92, 21.12], [-2.81, 5.71, 20.51], [1.59, 4.58, 20.03]], "largest_force_eV_per_A": 0.039}, "run_times": ["structure search with the learned potential PET-MAD and D3 (100 atoms): 89 s on 16 vCPUs (Intel Xeon).", "r²SCAN+rVV10 relaxation of a slab in our DFT code, 3 runs (40 to 100 atoms): 42 to 232 s each on 16 vCPUs (AMD EPYC).", "r²SCAN+rVV10 single point of a slab in our DFT code, 3 runs (40 to 100 atoms): 34 to 209 s each on 16 vCPUs (AMD EPYC)."]}